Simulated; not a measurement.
{"formula": "Rb2P2S6", "space_group": "Immm", "property": "orbital make-up of the electronic states", "method": {"name": "r²SCAN+rVV10, with Löwdin's projections of the states", "program": "our DFT code", "known_error": "In our tests on 61 crystals, our DFT code and VASP agreed within 0.05 eV on a centre and 1 point on a share nine times in ten, but another choice of orbitals often changes a share by 10 to 60% of itself, and typically moves a centre by 0.1 eV, or by 0.3 for an early metal's d and 0.7 for a metal's p."}, "notes": ["Our DFT code projects the states on free atoms' orbitals, made orthogonal by Löwdin's method, and our own script averages over energy, so counts and shares are approximate.", "A shell's centre is the mean energy of the middle 80% of its filled states, over all its element's atoms, and its marks are the means around their 10% and 90% points. Its count includes its share of the bonds, so a formally empty shell has one too.", "Energies are from the valence-band top, and states are counted down to −17 eV. A shell may have gaps between its marks, so its centre is a mean and needn't be a level. Weight in a distant band can pull a mark far out, and the centre too.", "The shares of the highest filled and the lowest empty state are means over any states that are degenerate with them. Those within 0.3 eV can differ, since a flatter band nearby can outweigh that state.", "The rest of the states lies in shells that aren't named, such as most elements' outer s, or in no orbital, as between the atoms. Most metals' empty p shells aren't projected on, so their neighbours' counts and shares take in part of that weight.", "These states are calculated without spin–orbit coupling, which would split Rb 4p.", "The remaining notes are on the crystal's structure and ground state.", "The gap in r²SCAN+rVV10 is typically 20 to 30% too narrow, by our tests."], "values": {"filled_shells": {"Rb 4p": {"electrons_per_atom": 6.0, "centre_eV": -9.94, "lower_mark_eV": -10.1, "upper_mark_eV": -9.9}, "P 3p": {"electrons_per_atom": 2.8, "centre_eV": null, "lower_mark_eV": null, "upper_mark_eV": -3.5}, "S 3p": {"electrons_per_atom": 4.6, "centre_eV": -2.22, "lower_mark_eV": -6.3, "upper_mark_eV": -0.5}}, "shares_within_0.3_eV_of_the_valence_band_top_percent": {"S 3p": 98, "the rest": 2}, "shares_within_0.3_eV_of_the_conduction_band_bottom_percent": {"S 3p": 52, "P 3p": 18, "the rest": 30}, "shares_of_the_highest_filled_state_percent": {"S 3p": 99, "the rest": 1}, "shares_of_the_lowest_empty_state_percent": {"S 3p": 48, "P 3p": 22, "the rest": 30}}, "structure": {"cell": {"a": 6.932, "b": 8.335, "c": 9.225}, "sites": [["Rb", "4g", 0, 0.2632, 0], ["P", "4i", 0, 0, 0.34], ["S", "4h", 0, 0.1876, 0.5], ["S", "8m", 0.2445, 0, 0.2304]], "relaxed_in": "r²SCAN+rVV10", "starting_structure": "a calculated one from the Materials Project"}, "ground_state": {"method": "r²SCAN+rVV10", "program": "our DFT code", "energy_above_hull_meV_per_atom": 0, "magnetic_order": "none"}, "notes_on_the_results": {"notes": ["Part of P 3p lies far down, among the s bands, which pull its lower mark down to −13.2 eV, and can pull its centre too, which comes out at −7.43 eV, so neither is given as a value.", "The highest energy at which Rb 4p holds most of the states is −9.83 eV, and the next band begins 0.95 eV above that."]}, "run_times": {"this_property": ["Our DFT code, r²SCAN+rVV10 single point with density of states (10 atoms, 5×5×5 k-mesh, 10×10×10 k-mesh for the density of states): 15 s on 16 vCPUs (AMD EPYC)."]}}